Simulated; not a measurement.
{"formula": "Li2MgBr4", "space_group": "Cmmm", "property": "point defect", "of": {"defect": "Mg vacancy"}, "method": {"name": "HSE06 supercell at one k-point, with the atoms held where r²SCAN left them after a search in PBEsol, and corrected for its size", "program": "VASP 6.6.1, with our DFT code for the band gap and the permittivities, and pydefect 0.10.1 for the correction", "known_error": "This sort of defect wasn't checked systematically, but donors' levels deeper than 0.1 eV were 0.3 eV from measured ones on average, and anion vacancies' 0.5 eV; it binds localised holes less deeply than our study in r²SCAN, by up to 2 eV in the widest gaps."}, "notes": ["Charges from +4 to −2 were calculated, in a supercell of 56 atoms whose images lie 11.0 Å apart. There, at one mean-value k-point, away from Γ, VASP relaxed 45 defect structures with PBEsol, and then, with r²SCAN, the best at each charge that the defect held. A relaxation stops, often at its first step in the second functional, once it is predicted to gain under 4 meV more in the first or 8 meV in the second, and that gain is counted. One that runs out of steps may have up to 50 meV left. The size correction (after Kumagai and Oba) uses a static permittivity of 9.3 to 10.4 by axis.", "At a charge of 0 or above, the vacancy's holes can bond the anions around it in many ways. So further starting structures brought those anions together, or moved one towards the empty site. The most promising new structures, if any, were also relaxed in r²SCAN, and count where it finds them clearly lower. A still lower one isn't ruled out.", "The remaining notes are on the crystal's structure and ground state.", "The gap of a halide in r²SCAN is typically 25 to 35% too narrow, by our tests."], "caution": "Some of these results are doubtful; see the notes after them.", "values": {"host_band_gap_eV": 5.8, "stable_charges": null, "transition_levels": [{"charges": "+2/+1", "above_valence_band_eV": 0.65, "below_conduction_band_eV": 5.15}, {"charges": "+1/0", "above_valence_band_eV": null, "below_conduction_band_eV": null}, {"charges": "0/-2", "above_valence_band_eV": null, "below_conduction_band_eV": null}]}, "structure": {"cell": {"a": 7.791, "b": 11.025, "c": 3.864}, "sites": [["Li", "4e", 0.25, 0.25, 0], ["Mg", "2c", 0.5, 0, 0.5], ["Br", "4g", 0.2615, 0, 0], ["Br", "4j", 0, 0.2579, 0.5]], "relaxed_in": "r²SCAN", "starting_structure": "a calculated one from the Materials Project"}, "ground_state": {"method": "r²SCAN", "program": "our DFT code", "energy_above_hull_meV_per_atom": 2, "magnetic_order": "none"}, "notes_on_the_results": {"notes": ["VASP then ran HSE06 on seven of the defect's structures and on the perfect cell, with the atoms held. Those are the states that were stable in r²SCAN or might become so, and the hybrid hasn't tested any other charge. The valence-band top is the perfect cell's highest level, moved by r²SCAN's step from its k-point to the true top, and the gap of 5.8 eV is HSE06's by our DFT code.", "The study in r²SCAN has these doubts. The closed shell at a charge of 0 came out unstable beside a stable open one, from whose structure it wasn't started. So a lower form or spin of it may have been missed, and its energy and levels aren't settled. With the Fermi level at the conduction-band bottom, Li on Mg's site and a distant vacancy of Li together cost 0.9 eV less, so there this vacancy may turn into such a pair. By this method a hole also traps itself in the perfect crystal, by 0.73 eV, so no more than the rest of its depth binds it to the defect. The hybrid ran only on its structures, so a level beside a charge of 0 isn't settled here either.", "As the Fermi level rises through the gap, the defect's charge seems to go from +2 to +1, then 0, then −2. (+2/+1) lies 0.65 eV above the valence-band top and 5.15 eV below the conduction-band bottom. (+1/0) isn't settled, and came out 1.05 eV above the valence-band top and 4.75 eV below the conduction-band bottom. (0/−2) isn't settled, and came out 1.36 eV above the valence-band top and 4.45 eV below the conduction-band bottom. It takes more than one electron at once, but there the charge −1 lies 0.07 eV higher, so near that a negative U isn't shown.", "Counting from the valence-band top, the study from r²SCAN's energies, in the same gap, has (+2/+1) at 0.65 eV; (+1/−1) unsettled at 0.84 eV; (−1/−2) at 2.10 eV. That study's energy at a charge of −1 isn't plain r²SCAN's, whose self-interaction tends to spread a carrier. The trapped hole's energy is taken from its orbital, as calculated in the same structure without that carrier. Not all of that study's levels are settled.", "At a charge of −2, its 6 nearest Br (at first 2.68 Å away) move about 0.15 Å outwards. At a charge of 0, one Br atom nearby moves 1.9 Å towards the site, and then has 2 Br at 2.60 Å. At a charge of +1, with one unpaired electron and 94% of the atoms' spin on three Br, one Br atom nearby moves 2.3 Å, into the empty site, and then has 4 Br at 2.56 to 3.06 Å. At a charge of +2, one Br atom nearby moves 2.4 Å, into the empty site, and then has 4 Br at 2.55 to 2.62 Å.", "With self-interaction taken out, the study in r²SCAN traps a hole 2.10 eV from the valence-band top, at a charge of −1. Methods can differ by half an eV or more on such a carrier, even on one structure.", "At a charge of +1 and +2 it has in effect become Br on Mg's site beside a vacancy of Br. No barrier to that change was calculated, so a plain vacancy may persist, with other levels. Only the nearest neighbours are listed, so longer bonds may be left out.", "In the study in r²SCAN, the last hole at a charge of +2 is bound hardly more deeply, if at all, than one that traps itself in the perfect crystal, which gains 0.73 eV with its self-interaction avoided. So it may belong or pass to the host, and that charge may not be stable. HSE06 often makes so wide a gap too narrow, by a few tenths of an eV or, in the widest, by over 2 eV, so levels may lie further from one edge or both than is given, and one just inside the true gap may be missed.", "The remaining notes are on the crystal's structure and ground state.", "Learned potentials relaxed some other structures of this formula and put them higher, and DFT didn't calculate them, so one may still be lower."]}, "run_times": {"this_property": ["Our DFT code, r²SCAN single point (7 atoms, 54 k-points): 5 s on 4 vCPUs (Intel Xeon).", "Our DFT code, HSE06 single point with band energies (7 atoms, 45 k-points, bands at 1 k-point): 10 s on 16 vCPUs (Intel Xeon).", "Our DFT code, r²SCAN single point with band energies (7 atoms, 128 k-points, bands at 4 k-points): 6 s on 4 vCPUs (Intel Xeon).", "Our DFT code, r²SCAN DFPT Γ-point phonons, permittivity and Born charges with their ground state (7 atoms, 54 k-points, further k-points of its own for the field's response): 15 s on 16 vCPUs (AMD EPYC).", "pydefect, finite-size charge corrections, 57 runs: 2 to 5 s each on 4 vCPUs, summing to 2.3 min.", "Its runs, timed or not, include those on the perfect crystal, and the semilocal search for the defect's structures."]}}